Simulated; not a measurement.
{"formula": "RbSnP2S7", "space_group": "C2", "property": "electric field gradients and quadrupole couplings", "method": {"name": "r²SCAN+rVV10", "program": "dft", "known_error": "In our tests on 74 crystals, none a known magnet or with a U, 83 quadrupole couplings lay typically 10% from the measured ones, but small ones can be far off, and in four salts with nearly degenerate d orbitals Fe's Mössbauer splittings were mostly 1.6 to 3 times too large."}, "notes": ["The gradients are for atoms at rest. Vzz is the tensor's principal value of largest size. A coupling is the size of eQVzz/h, for the isotope's tabulated quadrupole moment Q (Stone, IAEA, INDC(NDS)-0833, 2021). A site's number counts its element's sites in the structure's order.", "Spin–orbit coupling is left out, which can move the gradients at and beside Sn. In our tests it moved some heavy elements' by next to nothing, and Bi's in Bi₂Se₃ by over half.", "The gradients are those of the magnetic state, whose order, uneven filling of the orbitals or slight distortion can give a site a gradient or an asymmetry that the structure's symmetry forbids. Where it makes a site's atoms differ, the largest is given. An NQR line leaves out the hyperfine field of that order, which would split it.", "The remaining notes are on the crystal's structure and ground state.", "r²SCAN+rVV10 can choose the wrong magnetic order, or give one to a crystal that really has none."], "caution": "The crystal's structure or ground state is in some doubt; see the notes after the results.", "values": {"sites": {"Rb": {"Vzz_1e21_V_per_m2": 2.66, "asymmetry": 0.76, "Vzz_axis": "along b", "isotope": "87Rb", "quadrupole_coupling_size_MHz": 8.6, "highest_NQR_line_MHz": 4.7}, "Sn": {"Vzz_1e21_V_per_m2": -3.19, "asymmetry": 0.44}, "P": {"Vzz_1e21_V_per_m2": 3.41, "asymmetry": 0.31}, "S1": {"Vzz_1e21_V_per_m2": -20.6, "asymmetry": 0.57, "isotope": "33S", "quadrupole_coupling_size_MHz": 34.6, "highest_NQR_line_MHz": 18.2}, "S2": {"Vzz_1e21_V_per_m2": 17.3, "asymmetry": 0.62, "isotope": "33S", "quadrupole_coupling_size_MHz": 29.0, "highest_NQR_line_MHz": 15.4}, "S3": {"Vzz_1e21_V_per_m2": 16.2, "asymmetry": 0.66, "isotope": "33S", "quadrupole_coupling_size_MHz": 27.2, "highest_NQR_line_MHz": 14.5}, "S4": {"Vzz_1e21_V_per_m2": 17.1, "asymmetry": 0.61, "isotope": "33S", "quadrupole_coupling_size_MHz": 28.7, "highest_NQR_line_MHz": 15.2}}}, "structure": {"cell": {"a": 8.852, "b": 10.077, "c": 6.363, "beta": 98.4}, "sites": [["Rb", "2a", 0, 0, 0], ["Sn", "2b", 0, 0.6102, 0.5], ["P", "4c", 0.1931, 0.2663, 0.5943], ["S", "2b", 0, 0.139, 0.5], ["S", "4c", 0.1333, 0.4223, 0.7632], ["S", "4c", 0.1729, 0.6498, 0.1946], ["S", "4c", 0.2083, 0.7997, 0.6666]], "relaxed_in": "r²SCAN+rVV10", "starting_structure": "a calculated one from the Alexandria database"}, "ground_state": {"method": "r²SCAN+rVV10", "program": "dft", "energy_above_hull_meV_per_atom": 45, "magnetic_order": "antiferromagnetic"}, "notes_on_the_results": {"notes": ["The remaining notes are on the crystal's structure and ground state.", "The crystal's relaxation moved far from the starting structure.", "In r²SCAN+rVV10, a gap as narrow as this crystal's is often half the real one, or less."]}, "run_times": {"this_property": ["r²SCAN+rVV10 single point with electric field gradients (22 atoms, 192 k-points, spin-polarised): 4.0 min on 16 vCPUs (Intel Xeon)."]}}